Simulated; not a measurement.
{"formula": "Cs2BaPuO6", "space_group": "Fm-3m", "property": "refractive index and optical absorption", "method": {"name": "r²SCAN by independent particles, moved to HSE06's gap, without excitons, local fields, phonons or spin–orbit coupling", "program": "dft", "known_error": "In our tests on 54 crystals with direct gaps over 1.2 eV, it missed the refractive index measured below the gap by 3% on average, while Abbe numbers were about a quarter too high, and absorption near the edge was often only half the measured."}, "notes": ["The onsets share the error of HSE06's gap. In our three tests on gaps that end in an empty f level, HSE06 without spin–orbit coupling lay 0 to 1.1 eV above the measured optical gap.", "The remaining notes are on the crystal's structure and ground state.", "The ground state's two gaps alone don't show whether spin–orbit coupling has inverted the bands.", "Where empty 5f levels set the gap, that in r²SCAN can be far narrower than a hybrid functional's, and we haven't tested it against measurement.", "With spin–orbit coupling a gap in r²SCAN is usually too narrow, unless the bands are inverted, so it needn't be nearer the real one than the gap without."], "caution": "Some of these results are doubtful; see the notes after them.", "structure": {"cell": {"a": 9.238}, "sites": [["Cs", "8c", 0.25, 0.25, 0.25], ["Ba", "4a", 0, 0, 0], ["Pu", "4b", 0.5, 0.5, 0.5], ["O", "24e", 0.2871, 0, 0]], "relaxed_in": "r²SCAN", "starting_structure": "a calculated one from the Alexandria database"}, "values": {"refractive_index_at_long_wavelengths": 2.01, "electronic_permittivity": 4.05, "refractive_index_at_589_nm": 2.1, "abbe_number": null, "onset_of_direct_absorption_at_1_per_μm_eV": 2.85, "onset_above_band_gap_eV": 0.44, "onset_of_direct_absorption_at_10_per_μm_eV": 3.73, "direct_absorption_at_589_nm_per_μm": 0, "efficiency_of_an_ideal_solar_cell_0.5_μm_thick_by_direct_absorption_percent": 3.3}, "ground_state": {"method": "r²SCAN", "program": "dft", "energy_above_hull_meV_per_atom": 55, "magnetic_order": "none"}, "notes_on_the_results": {"notes": ["Every transition is moved up by 1.83 eV, which makes the least direct gap 2.41 eV, as in HSE06. That is also its band gap.", "The transition across r²SCAN's least direct gap, at Γ, is forbidden or nearly so: its Kane energy 2|p|²/m is under 0.01 eV. No transition at that point up to 3.0 eV higher has a mean Kane energy of 1 eV.", "Direct absorption that is under 1 per μm, but can still matter in a thick piece, begins at the least direct gap of 2.41 eV.", "Up to 9 eV, the mean ε₂, smoothed by 0.1 eV, has 6 peaks, of which the lowest in energy and the most prominent are 0.12 at 2.9 eV, 8.9 at 4.0 eV, 4.2 at 6.4 eV and 6.1 at 7.0 eV.", "The index rises by 0.0830 from 656 to 486 nm, for an Abbe number of 13.2, which doesn't count, since the crystal absorbs at or near those wavelengths.", "Sunlight (AM1.5G) offers 7.3 mA/cm² above the band gap of 2.41 eV, of which a film 500 nm thick on a mirror, with no reflection at its front, absorbs 1.7. With only the radiative loss of a perfect absorber with that gap, a film's efficiency would be 3.3%. That is as uncertain as the absorption near the edge.", "The shift exceeds the gap that it corrects, so the strength of the absorption near the edge is uncertain. If p, d or f levels of Pu form a band edge, spin–orbit coupling mixes them, which can brighten a weak or forbidden transition, though not one that parity forbids. r²SCAN misplaces the f levels of Pu, so the transitions from or to them are unreliable.", "Spin–orbit coupling, which is left out, narrows the least direct gap by 0.47 eV, and may move the onsets by as much. The absorption at 589 nm could then be much stronger. A solar cell's efficiency could be far from this one."]}, "run_times": {"this_property": ["HSE06 single point (10 atoms, 4×4×4 k-mesh): 17 s on 16 vCPUs (Intel Xeon).", "r²SCAN single point with independent-particle optics, 2 runs (10 atoms, 6×6×6 k-mesh): 23 s (1 k-point for the optics, 32 empty bands) and 3.6 min (56 empty bands, k·p interpolation between the k-points) on 4 vCPUs (Intel Xeon).", "Together these used 20 vCPU-minutes."]}}